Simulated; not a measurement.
{"material": "AlN with Zn on 8.33% of the cation sites and Hf on 8.33% of the cation sites, as a (0001) film at +3% biaxial strain", "series": ["AlN with 4 X on cation sites and 4 Hf on cation sites, in a cell of 48 formula units, as a film at +3% strain: the element X changes", "AlN with 4 Zn on cation sites and 4 X on cation sites, in a cell of 48 formula units, as a film at +3% strain: the element X changes", "AlN with 4 Zn on cation sites and 4 Hf on cation sites, in a cell of 48 formula units, as a film: the strain changes", "AlN with n Zn on cation sites and n Hf on cation sites, in a cell of 48 formula units, as a film at +3% strain: the number n changes"], "method": "Plane-wave PAW DFT in our DFT code, with static nuclei, in a neutral periodic cell of 48 formula units, Al40Zn4Hf4N48. Structures were searched with the learned potential PET-MAD, which also proposed the steps, and relaxed on r²SCAN+rVV10's forces at the k-point (¼, ¼, ¼). Values in r²SCAN, PBEsol and LDA are each relaxed again in that functional, on its own lattice, and HSE06's are single points on the r²SCAN+rVV10 structures. Energies, gaps and charges are taken on four k-points that include Γ, after a search for lower electronic states, which also tries spin in the main method, and in the others if the gap is narrow. A gap is between the last filled and the first empty level there, a defect's included. The smooth cutoff is centred at 570 eV, or 510 eV in HSE06. The film is a bulk cell with no surfaces, whose plane is held at this strain from the same composition's stress-free wurtzite phase (positive is tensile). Its height is free. The cations are in one fixed quasi-random arrangement. VASP 6.6.1 repeated the r²SCAN+rVV10 points at (¼, ¼, ¼) and 600 eV. Coordinations are Hoppe's effective ones, with their weighted bond lengths. The dopants' and vacancies' sites aren't searched again in the reversed state, so it can differ in energy. Uniform reversal is a climbing elastic band on which the columns of atoms along c are held in step. The atoms are otherwise free. A barrier is its top over the starting state. That top wasn't tested for a second unstable direction, so a lower way may lie beside it. The polarisation is half the charge that a reversal moves along c, by Berry phases. Those phases, and the images' and the reversed state's energies, are at (¼, ¼, ¼). The steepest slope is the field along c at which the band's own path would run downhill throughout. Nothing is relaxed in a field, so it only estimates the intrinsic coercive field. Real films switch by nuclei and moving walls, at lower fields. The free path holds no atoms, and its barrier depends on the cell's size. It was searched with PET-MAD, on which its way between the saddles rests. The other methods have only the saddle that is highest in the main one.", "known_errors": ["The checks against measurements give mean differences, for r²SCAN+rVV10 unless another method is named. Our marks were set beforehand. A value's is in brackets, and changes between compositions or stresses have to be within 50% of their size, with 80% going the right way.", "The polarisation, against the remanent one of AlScN, AlBN, AlYN, AlGdN, GaScN and ZnMgO films: 7% off on 15 values (mark 10%); the changes are 37% off; 6 of 6 go the right way. This met our marks.", "The steepest slope of a uniform reversal's energy against its polarisation, in stress-free cells, against alloy films' coercive fields: 4.0 times as large on 9 values (mark 50%). This missed our marks. In clamped AlScN it's 6 times. Films switch by nuclei and moving walls.", "That slope's relative changes, against those of coercive fields: the changes are 39% off; 12 of 14 go the right way. This met our marks.", "Barriers have no measured values. Other dopants weren't checked, nor the effects of vacancies.", "VASP's r²SCAN+rVV10 differs by 1% on 6 barriers (of 228 meV per formula unit on average).", "In undoped crystals, on 24 barriers (of 409 meV per formula unit on average), the differences from the RPA are 3% for r²SCAN+rVV10, 4% for r²SCAN, 8% for PBEsol, 4% for LDA and 2% for HSE06.", "The free path is searched twice, the second time harder, and the lower sound one is kept. ", "Our DFT code warns that the Berry phases' mesh is coarse, but 2×2×4 k-points changed 7 polarisations by 0.2% at most.", "Another quasi-random arrangement of the dopants changed 12 uniform barriers by 4% on average, and 19 meV per formula unit at most."], "starting_state": {"r²SCAN+rVV10": {"a_A": 3.256, "c_A": 4.888, "c_over_a": 1.501, "mean_u": 0.3961, "least_and_most_buckling_of_a_column_A": [0.27, 0.58], "volume_per_cation_site_A3": 22.44, "by_element": {"Al": {"coordination": 4.0, "bond_A": 1.92, "bader_charge_e": 2.49}, "Zn": {"coordination": 3.9, "bond_A": 2.069, "bader_charge_e": 1.09}, "Hf": {"coordination": 4.1, "bond_A": 2.065, "bader_charge_e": 2.35}, "N": {"coordination": 3.9, "bond_A": 1.938, "bader_charge_e": -2.37}}, "mean_stress_in_the_plane_GPa": 11.2}, "gap_eV": {"r²SCAN+rVV10": 2.86, "HSE06": 3.67}}, "uniform_reversal": {"by the layered hexagonal structure": {"motion": "Each buckled layer flattens, and buckles the other way.", "barrier_meV_per_formula_unit": {"r²SCAN+rVV10": 170.0, "r²SCAN": 178.1, "PBEsol": 141.7, "LDA": 141.1, "HSE06": 173.5, "r²SCAN+rVV10 in VASP": 165.7}, "polarisation_uC_per_cm2": {"r²SCAN+rVV10": 109.9, "r²SCAN": 110.3, "PBEsol": 107.9, "LDA": 109.3}, "steepest_slope_as_a_field_there_and_back_MV_per_cm": {"r²SCAN+rVV10": [18.4, 18.8], "r²SCAN": [19.2, 19.5], "PBEsol": [15.6, 15.9], "LDA": [15.8, 16.2]}, "reversed_state's_energy_meV_per_formula_unit": {"r²SCAN+rVV10": -1.4, "r²SCAN": -1.1, "PBEsol": -1.7, "LDA": -2.1}, "r²SCAN+rVV10": {"anions'_mean_travel_against_the_cations_A": 1.009, "effective_charge_of_an_anion_over_that_travel_e": -3.05, "images": {"charge_switched_uC_per_cm2": [0.0, 8.1, 19.4, 34.4, 54.1, 79.5, 110.3, 139.7, 164.9, 184.6, 199.6, 211.3, 219.9], "energy_meV_per_formula_unit": [0.0, 9.7, 36.3, 74.6, 116.8, 153.9, 170.0, 155.1, 119.0, 76.5, 37.9, 9.1, -1.4], "largest_force_left_eV_per_A": 0.03}}, "top": {"r²SCAN+rVV10": {"a_A": 3.256, "c_A": 4.365, "c_over_a": 1.34, "mean_u": 0.4997, "least_and_most_buckling_of_a_column_A": [0.0, 0.04], "volume_per_cation_site_A3": 20.04, "by_element": {"Al": {"coordination": 4.0, "bond_A": 1.902, "bader_charge_e": 2.52}, "Zn": {"coordination": 4.2, "bond_A": 2.025, "bader_charge_e": 1.14}, "Hf": {"coordination": 4.5, "bond_A": 2.045, "bader_charge_e": 2.34}, "N": {"coordination": 4.0, "bond_A": 1.919, "bader_charge_e": -2.39}}, "mean_stress_in_the_plane_GPa": -10.9}, "gap_eV": {"r²SCAN+rVV10": 2.62, "HSE06": 3.39}}}}, "lowest_free_path_found": {"search": "PET-MAD relaxed 10 paths, towards 1 reversed state. The one that was kept, by its r²SCAN+rVV10 top, began as the route by the layered hexagonal structure, taken as a moving front. It has 14 high summits in PET-MAD, of which r²SCAN+rVV10 refined 1.", "barrier_meV_per_formula_unit": {"r²SCAN+rVV10": 69.7, "r²SCAN": 68.4, "PBEsol": 65.1, "LDA": 66.9, "HSE06": 68.1, "r²SCAN+rVV10 in VASP": 69.3}, "r²SCAN+rVV10": {"barrier_eV_per_cell": 3.35, "barrier_over_the_lowest_uniform_one": 0.41, "columns_at_the_top": {"under a fifth of the way": 7, "on their way": 1, "over four fifths of the way": 16}}, "top": {"r²SCAN+rVV10": {"a_A": 3.256, "c_A": 4.871, "c_over_a": 1.496, "mean_u": 0.5385, "least_and_most_buckling_of_a_column_A": [-0.56, 0.53], "volume_per_cation_site_A3": 22.37, "by_element": {"Al": {"coordination": 3.9, "bond_A": 1.911, "bader_charge_e": 2.5}, "Zn": {"coordination": 3.8, "bond_A": 2.057, "bader_charge_e": 1.09}, "Hf": {"coordination": 4.3, "bond_A": 2.077, "bader_charge_e": 2.37}, "N": {"coordination": 3.9, "bond_A": 1.93, "bader_charge_e": -2.37}}, "mean_stress_in_the_plane_GPa": 8.3}, "gap_eV": {"r²SCAN+rVV10": 2.83, "HSE06": 3.61}}}, "changes": {"from": "AlN with Zn on 8.33% of the cation sites and Hf on 8.33% of the cation sites, as a (0001) film at 0% biaxial strain", "the barrier to uniform reversal by the layered hexagonal structure, in meV per formula unit": {"r²SCAN+rVV10": -188.6, "r²SCAN": -185.0, "PBEsol": -181.6, "LDA": -189.7, "HSE06": -185.1, "methods_agree_on_the_sign": "yes"}, "the barrier on the lowest free path found, in meV per formula unit": {"r²SCAN+rVV10": -13.4, "r²SCAN": -11.6, "PBEsol": -15.7, "LDA": -17.0, "HSE06": -12.0, "methods_agree_on_the_sign": "yes"}, "the polarisation that reverses by the layered hexagonal structure, in μC/cm²": {"r²SCAN+rVV10": -15.8, "r²SCAN": -15.2, "PBEsol": -16.6, "LDA": -17.2, "methods_agree_on_the_sign": "yes"}}, "r²SCAN+rVV10_structure_at_the_top_by_the_layered_hexagonal_structure": {"cell_A": [[9.769, 0.0, 0.0], [0.0, 11.28, 0.0], [0.0, 0.0, 8.729]], "fractional_positions": {"Al": "0.0019 0.9994 0.9723; 0.1662 0.2456 0.9740; 0.0008 0.1627 0.2227; 0.1657 0.4113 0.2141; 0.9967 0.9996 0.4754; 0.1617 0.2463 0.4741; 0.0004 0.1646 0.7251; 0.1611 0.4094 0.7360; 0.0025 0.5029 0.9642; 0.1643 0.7562 0.9551; 0.0034 0.6719 0.2232; 0.1659 0.9241 0.2289; 0.9998 0.5019 0.4852; 0.1625 0.7561 0.4912; 0.9998 0.6674 0.7248; 0.1663 0.9237 0.7186; 0.3310 0.0020 0.9727; 0.4987 0.2467 0.9676; 0.3323 0.1673 0.2279; 0.4984 0.4050 0.2174; 0.5050 0.2438 0.4790; 0.3315 0.1653 0.7190; 0.3342 0.4957 0.9664; 0.4981 0.7548 0.9500; 0.4983 0.9287 0.2238; 0.5008 0.7577 0.4969; 0.5004 0.9255 0.7241; 0.8342 0.2463 0.9623; 0.6653 0.1610 0.2168; 0.6699 0.9994 0.4751; 0.8325 0.2449 0.4858; 0.6671 0.1620 0.7304; 0.8365 0.4148 0.7254; 0.6635 0.4982 0.9540; 0.8378 0.7516 0.9621; 0.8355 0.9216 0.2179; 0.6686 0.4982 0.4944; 0.8375 0.7538 0.4862; 0.6701 0.6693 0.7242; 0.8335 0.9199 0.7299", "Zn": "0.3334 0.0028 0.4742; 0.5034 0.4073 0.7303; 0.3312 0.6686 0.7268; 0.6662 0.9981 0.9733", "Hf": "0.3277 0.6701 0.2186; 0.3350 0.4938 0.4919; 0.8364 0.4129 0.2235; 0.6670 0.6718 0.2240", "N": "0.0000 0.0020 0.2231; 0.1621 0.2486 0.2223; 0.9975 0.1651 0.4759; 0.1532 0.4103 0.4745; 0.9984 0.0019 0.7247; 0.1637 0.2475 0.7259; 0.9991 0.1660 0.9721; 0.1639 0.4144 0.9744; 0.0123 0.5082 0.2230; 0.1560 0.7609 0.2234; 0.0004 0.6656 0.4783; 0.1577 0.9167 0.4751; 0.0005 0.4999 0.7267; 0.1571 0.7573 0.7235; 0.0015 0.6665 0.9698; 0.1650 0.9181 0.9726; 0.3304 0.0040 0.2104; 0.5012 0.2426 0.2231; 0.3314 0.1793 0.4728; 0.5144 0.4094 0.4612; 0.3312 0.0022 0.7366; 0.5008 0.2371 0.7237; 0.3315 0.1701 0.9745; 0.5008 0.4154 0.9853; 0.3319 0.4875 0.2204; 0.4981 0.7659 0.2239; 0.3331 0.6752 0.4692; 0.5063 0.9166 0.4767; 0.3246 0.4918 0.7295; 0.5093 0.7553 0.7235; 0.3321 0.6655 0.9761; 0.4918 0.9143 0.9712; 0.6691 0.9988 0.2370; 0.8341 0.2381 0.2236; 0.6704 0.1661 0.4747; 0.8355 0.4158 0.4789; 0.6704 0.9998 0.7114; 0.8346 0.2502 0.7247; 0.6682 0.1742 0.9726; 0.8353 0.4170 0.9703; 0.6567 0.4948 0.2235; 0.8448 0.7561 0.2245; 0.6678 0.6661 0.4788; 0.8359 0.9150 0.4749; 0.6763 0.5039 0.7253; 0.8348 0.7507 0.7239; 0.6671 0.6668 0.9693; 0.8426 0.9123 0.9730"}}, "run_times": ["one route's r²SCAN+rVV10 relaxations and elastic bands in our DFT code, with starts and steps from PET-MAD (96 atoms): 596 s on 8 vCPUs (AMD EPYC 9755).", "a search for paths with PET-MAD, and its r²SCAN+rVV10 saddles in our DFT code, 2 runs (96 atoms): 2,780 to 5,375 s each on 16 vCPUs (AMD EPYC 9755, Intel Xeon 6975P-C).", "r²SCAN+rVV10 single points in our DFT code, with a search for lower electronic states and Bader charges (96 atoms): 421 s on 8 vCPUs (AMD EPYC 9755).", "the phases, bands and saddle relaxed again in r²SCAN, in our DFT code, with steps from PET-MAD (96 atoms): 352 s on 8 vCPUs (AMD EPYC 9755).", "r²SCAN single points in our DFT code, with a search for lower electronic states (96 atoms): 192 s on 8 vCPUs (AMD EPYC 9755).", "the phases, bands and saddle relaxed again in PBEsol, in our DFT code, with steps from PET-MAD (96 atoms): 309 s on 8 vCPUs (AMD EPYC 9755).", "PBEsol single points in our DFT code, with a search for lower electronic states (96 atoms): 56 s on 8 vCPUs (AMD EPYC 9755).", "the phases, bands and saddle relaxed again in LDA, in our DFT code, with steps from PET-MAD (96 atoms): 391 s on 8 vCPUs (AMD EPYC 9755).", "LDA single points in our DFT code, with a search for lower electronic states (96 atoms): 58 s on 8 vCPUs (AMD EPYC 9755).", "HSE06 single points in our DFT code, with a search for lower electronic states (96 atoms): 26 s on one H100.", "r²SCAN+rVV10 single points in our DFT code, with a search for lower electronic states and Berry phases (96 atoms): 435 s on 8 vCPUs (AMD EPYC 9755).", "r²SCAN single points in our DFT code, with a search for lower electronic states and Berry phases (96 atoms): 384 s on 8 vCPUs (AMD EPYC 9755).", "PBEsol single points in our DFT code, with a search for lower electronic states and Berry phases (96 atoms): 107 s on 8 vCPUs (AMD EPYC 9755).", "LDA single points in our DFT code, with a search for lower electronic states and Berry phases (96 atoms): 97 s on 8 vCPUs (AMD EPYC 9755)."]}